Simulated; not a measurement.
{"formula": "AgCd2GaTe4", "space_group": "I-42m", "property": "piezoelectric response", "method": {"name": "r²SCAN+rVV10, from the Berry phases and stresses of strained cells, the Born charges and the vibrations at Γ, at 0 K, with the response to a field in r²SCAN", "program": "dft", "known_error": "In our tests of r²SCAN on three crystals like wurtzite, d₃₃ was 2 to 20% from the measured one, and a soft crystal's coefficients, or those whose electrons' and atoms' parts largely cancel, can be much further off."}, "notes": ["The coefficients are the independent ones of one domain, in Voigt's notation, with x along a and y in the plane of a and b. e is for a held strain, and d for a free crystal.", "The values leave out spin–orbit coupling.", "The remaining notes are on the crystal's structure and ground state.", "r²SCAN+rVV10 puts Cu's and Ag's filled d levels too high, so such a compound's gap is typically 0.6 to 1.1 eV too narrow, and can close.", "With spin–orbit coupling a gap in r²SCAN+rVV10 is usually too narrow, so it needn't be nearer the real one than the gap without."], "caution": "Some of these results are doubtful; see the notes after them.", "values": {"largest_longitudinal_e_C_per_m2": 0.09, "largest_longitudinal_d_pC_per_N": 2.2, "largest_shear_d_pC_per_N": 5.3, "size_of_hydrostatic_d_pC_per_N": 0.0, "largest_longitudinal_g_mV_m_per_N": 22.5, "largest_thickness_coupling_k2_percent": 0.1, "largest_shear_thickness_coupling_k2_percent": 0.6, "largest_clamped_film_e31f_C_per_m2": 0.11, "largest_harvesting_figure_GPa": 0.1, "e_C_per_m2": {"e14": -0.11, "e36": -0.02}, "d_pC_per_N": {"d14": -5.3, "d36": -0.9}, "elastic_constants_GPa": {"C11": 58.5, "C12": 39.0, "C13": 39.8, "C33": 56.7, "C44": 21.0, "C66": 21.3}}, "structure": {"cell": {"a": 6.426, "c": 12.538}, "sites": [["Ag", "2a", 0, 0, 0], ["Cd", "4d", 0, 0.5, 0.25], ["Ga", "2b", 0, 0, 0.5], ["Te", "8i", 0.2396, 0.2396, 0.3823]], "relaxed_in": "r²SCAN+rVV10", "starting_structure": "a guess, made by putting other elements into another crystal's structure, and relaxing or resizing it with learned potentials"}, "ground_state": {"method": "r²SCAN+rVV10", "program": "dft", "energy_above_hull_meV_per_atom": 6, "magnetic_order": "none"}, "notes_on_the_results": {"notes": ["The longitudinal e is largest in size along (x, y, z) = (0.58, 0.58, 0.58), at −0.09 C/m². Of that, +0.69 comes from the electrons with the atoms held, and −0.78 from the atoms' shifts.", "A plate's most nearly longitudinal thickness vibration has a coupling k² of up to 0.1%, with the plate's normal along (x, y, z) = (0.58, 0.58, 0.57). Along it, the static permittivity with the cell held is 11.2, and the stiffness against stretching is 74 GPa. A shear thickness vibration's k² is up to 0.6%, with the normal along the lattice's [110]. Its motion is along (x, y, z) = (0.00, 0.00, 1.00), with an e of 0.11 C/m² in size and a stiffness at zero field of 21.0 GPa. The static permittivity along that normal is 11.2.", "In a film that its substrate holds in the plane, the transverse coefficient e₃₁,f, which is the charge on its faces for a stretch in the plane, is up to 0.11 C/m² in size, with the film's normal along (x, y, z) = (0.54, 0.54, 0.64). With that normal, e₃₁,f is +0.11 C/m² for a stretch along (x, y, z) = (−0.45, −0.45, 0.77), against +0.06 for one across that. Of the +0.11, −0.59 comes from the electrons with the atoms held, and +0.70 from the atoms' shifts. The harvesting figure e₃₁,f²/ε is up to 0.1 GPa, with the normal along (x, y, z) = (0.54, 0.54, 0.64), where the film's relative permittivity is 11.2.", "In size, the largest longitudinal d is 2.2 pC/N, along (x, y, z) = (0.58, 0.58, 0.58). The largest voltage coefficient g of a plate with electrodes on its faces, which is d over the free crystal's permittivity, both along its normal, is 22.5 mV m/N, along (x, y, z) = (0.58, 0.58, 0.58). The largest shear coefficient of any cut is 5.3 pC/N in size, with the field along a, and the shear in the plane normal to the field. The crystal isn't polar, so an equal pressure on all sides gives no polarisation.", "The electrons' and the atoms' parts largely cancel, so e and the figures that follow from it are rough."]}, "run_times": {"this_property": ["r²SCAN+rVV10 finite-difference Γ-point phonons with their ground state (8 atoms, 5×5×5 k-mesh): 3.1 min on 16 vCPUs (AMD EPYC).", "r²SCAN DFPT permittivity and Born charges with their ground state (8 atoms, 5×5×5 k-mesh, 10×10×10 k-mesh for the field's response in a reduced basis): 3.5 min on 16 vCPUs (AMD EPYC).", "r²SCAN+rVV10 single point with Berry-phase polarisation, 2 runs (8 atoms, 7×7×7 k-mesh): 88 s to 1.9 min each on 4 vCPUs (AMD EPYC).", "r²SCAN+rVV10 single point with Berry-phase polarisation, 3 runs (8 atoms, 7×7×7 k-mesh): 60 to 68 s each on 16 vCPUs (AMD EPYC), summing to 3.2 min.", "Together these used 2.8 vCPU-hours."]}}